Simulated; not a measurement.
{"film": "amorphous WO₃", "guest": "Pb", "charge": "+2", "method": "Plane-wave PAW DFT in our DFT code, at Γ, in fixed periodic cells with one added atom of the guest. Many starts were proposed by a learned potential, and r²SCAN found every structure here, with a cutoff of 330 eV, coarse grids and a held total spin. Energies are single points at those structures, with a free spin and the program's search for lower electronic states, in r²SCAN, r²SCAN+rVV10 and PBEsol at 570 eV, and in HSE06 and DD-PBE0 at 510 eV. (The cutoffs are smooth, and the program's warnings quote their upper ends, 10% higher.) Another method may prefer another site, spin or path than r²SCAN's. DD-PBE0 is PBE0 with 1/ε∞ of exact exchange, here 0.29. A full shell with a wide gap was tested for a magnetic state only in r²SCAN. There is no spin–orbit coupling, and no thermal or zero-point term. A cell's highest filled and lowest empty Kohn–Sham levels are given where they lie at the guest, shifted for its images, which can put them outside the gap.", "cells": "The film is modelled by 6 periodic cells, with no surface, which were chosen from 7 for a low energy and a wide gap. First the learned potential PET-MAD-S 1.6 quenched them from the melt at a median rate of about 70 K/ps, with springs to keep hot anions from pairing. r²SCAN, in an earlier build of our DFT code, then aged each by keeping whichever of over 100 local disturbances lowered it, and r²SCAN+rVV10 relaxed it to zero stress. The cells that are wide enough to use are open ones, with large voids and many terminal O. This record uses 2 of them.", "check_against_measurements": "This film and charge haven't been checked. In the method's main check, which it missed, singly charged ions' barriers in SiO₂ and As₂Se₃ were about a quarter too low. Six looser comparisons were from 56% too low to 31% too high, and four disputed or doubtful measurements were missed by factors of 2 to 9.", "known_errors": "Cells' barriers scatter by a median 21% of their mean. A missed chain leaves a barrier too high, and a missed site too low. Searched twice as hard from another seed, 11 barriers under 2.8 eV moved by a mean of 7% (37% at worst). Higher ones are usually too high: 11 moved by a mean of 12% (39% at worst), mostly downwards. The RPA, at r²SCAN's structures, differed from 113 full shells' barriers by a mean of 4%, and VASP's r²SCAN from 14 barriers by 1%. In cells four times as large, 9 barriers at charge +1 moved by a mean of 1.4%, and 3 other saddles weren't found again. Real films have rarer and deeper traps, and other defects, than a few small cells do.", "film_alone": {"atoms_in_a_cell": {"O": 81, "W": 27}, "density_g_per_cm3": 5.0, "gap_at_Γ_eV": {"r²SCAN": 2.71, "r²SCAN+rVV10": 2.71, "PBEsol": 2.35, "HSE06": 3.7, "DD-PBE0": 4.81}}, "definitions": "A cell's barrier is the highest top on the lowest chain of hops found that takes the guest from its lowest site to a site at least 10 Å away, and counts from the lowest site. The search, in r²SCAN, pulled the guest from the low sites in many directions, ran elastic bands between some of them, converged the saddles that mattered, and relaxed to both sides of each. The other methods were run only at the first site and r²SCAN's one or two highest tops, so they can miss their own highest. It's that atom's own barrier, with no field and no other defect. The charge is the whole cell's, and the barrier has no correction for its images. The film's strain energy is that of its atoms as they stand, with the guest taken away, over the untouched film. Its lasting change compares the last site with the first, each emptied and relaxed. Two of the film's atoms count as bonded up to 0.33 Å over their covalent radii's sum, unless both are Si, Ge, B or P and they share two or more N, O or C neighbours. A bond is listed as broken or made only if their distance also changes by over 0.5 Å, and a metal's contacts with metals, Si or Ge aren't listed.", "this_charge's_mean_energy_over_the_stablest_at_mid-gap_eV": {"r²SCAN": 0.0, "HSE06": 0.0}, "methods_spread_percent_of_r²SCAN's": 6, "methods_agree_on_the_cells'_order": false, "rates": {"about": "log₁₀ of the rate a second of such a move, from each method's mean barrier, with an assumed prefactor of 10¹³ a second, no field, and the film and the charge unchanged. An error of 0.2 eV is 1.5 powers of ten at 400 °C.", "100 °C": {"r²SCAN": -5.8, "r²SCAN+rVV10": -5.5, "PBEsol": -5.2, "HSE06": -4.8, "DD-PBE0": -4.7, "r²SCAN's_slowest_and_fastest_cells": [-5.9, -5.6]}, "400 °C": {"r²SCAN": 2.6, "r²SCAN+rVV10": 2.7, "PBEsol": 2.9, "HSE06": 3.1, "DD-PBE0": 3.2, "r²SCAN's_slowest_and_fastest_cells": [2.5, 2.7]}}, "by_cell": {"cell 1": {"search": "127 pulls and 4 bands met 57 sites and 12 converged saddles, in 5,137 force calls, of which the last 3,718 gained little or nothing.", "r²SCAN": {"lowest_site": {"film's_bonds_changed": "none", "neighbours_Å": "O 2.32, O 2.39, O 2.39, O 2.59", "guest's_Bader_charge_e": 1.59, "cell's_moment_μB": 0, "film's_strain_energy_eV": 0.95}, "highest_top": {"distance_from_the_lowest_site_Å": 3.8, "film's_bonds_changed_since_then": {"made": {"W–O": 1}}, "neighbours_Å": "O 2.21, O 2.24", "guest's_Bader_charge_e": 1.59, "cell's_moment_μB": 0, "film's_strain_energy_eV": 1.2, "atoms_within_3.6_Å_of_the_guest_xyz": "O -0.80 1.64 -1.24; O 1.07 1.19 1.56; O 2.84 1.88 -0.35"}, "hops": [{"top_eV": 0.39, "neighbours_at_the_top_Å": "O 2.22, O 2.28", "next_site_eV": 0.22, "neighbours_there_Å": "O 2.33, O 2.44, O 2.62", "guest_moves_Å": 2.4, "film's_largest_move_Å": 0.5}, {"top_eV": 1.4, "neighbours_at_the_top_Å": "O 2.21, O 2.24", "next_site_eV": 0.53, "neighbours_there_Å": "O 2.27, O 2.29, O 2.47", "guest_moves_Å": 4.7, "film's_largest_move_Å": 0.4}, {"top_eV": 1.16, "neighbours_at_the_top_Å": "O 2.31, O 2.32, O 2.49, O 2.69", "next_site_eV": 0.79, "neighbours_there_Å": "O 2.38, O 2.44, O 2.49, O 2.53, O 2.67", "guest_moves_Å": 3.6, "film's_largest_move_Å": 0.9, "lesser_sites_passed": 1}, {"top_eV": 0.98, "neighbours_at_the_top_Å": "O 2.31, O 2.40, O 2.54", "next_site_eV": 0.0, "neighbours_there_Å": "O 2.32, O 2.39, O 2.39, O 2.59", "guest_moves_Å": 3.0, "film's_largest_move_Å": 0.5}], "film's_bonds_changed_at_the_end": "none", "lasting_change_in_the_film_eV": 0.0}}, "cell 2": {"search": "4 paths that a learned potential proposed, 428 pulls and 12 bands met 162 sites and 54 converged saddles, in 20,756 force calls, of which the last 3,944 gained little or nothing. It had gone on from a lower site that was found after it first ended.", "r²SCAN": {"lowest_site": {"film's_bonds_changed": {"broken": {"W–O": 11}, "made": {"W–O": 8}}, "neighbours_Å": "O 2.23, O 2.33, O 2.54", "guest's_Bader_charge_e": 1.59, "cell's_moment_μB": 0, "film's_strain_energy_eV": 0.54, "atoms_within_3.6_Å_of_the_guest_xyz": "O -0.51 1.58 1.49; O 2.08 -0.06 1.03; O 1.22 1.95 -1.08; O -1.30 -2.41 1.03; O -2.58 2.29 -0.72"}, "highest_top": {"distance_from_the_lowest_site_Å": 8.7, "film's_bonds_changed_since_then": {"made": {"W–O": 2}}, "neighbours_Å": "O 2.25, O 2.27, O 2.62", "guest's_Bader_charge_e": 1.61, "cell's_moment_μB": 0, "film's_strain_energy_eV": 0.29, "atoms_within_3.6_Å_of_the_guest_xyz": "O -1.01 -0.58 1.93; O -2.20 -0.16 -0.55; O 2.55 -0.49 -0.36; O -1.91 2.53 -0.68; O -1.32 -2.69 -1.24; W -3.00 1.12 -1.44"}, "hops": [{"top_eV": 1.04, "neighbours_at_the_top_Å": "O 2.37, O 2.44, O 2.49, O 2.60", "next_site_eV": 0.78, "neighbours_there_Å": "O 2.34, O 2.35, O 2.52, O 2.54", "guest_moves_Å": 5.7, "film's_largest_move_Å": 1.4, "lesser_sites_passed": 4}, {"top_eV": 1.11, "top_is": "the highest point of a pull or a band, as no saddle converged", "neighbours_at_the_top_Å": "O 2.27, O 2.30, O 2.69", "next_site_eV": 0.66, "neighbours_there_Å": "O 2.32, O 2.36, O 2.48, O 2.52", "guest_moves_Å": 0.1, "film's_largest_move_Å": 0.9}, {"top_eV": 0.97, "neighbours_at_the_top_Å": "O 2.23, O 2.54, O 2.55", "next_site_eV": 0.8, "neighbours_there_Å": "O 2.28, O 2.39, O 2.53", "guest_moves_Å": 2.6, "film's_largest_move_Å": 0.8}, {"neighbours_at_the_top_Å": "O 2.24, O 2.34, O 2.42", "next_site_eV": 1.21, "neighbours_there_Å": "O 2.26, O 2.35, O 2.51", "guest_moves_Å": 4.6, "film's_largest_move_Å": 0.9, "lesser_sites_passed": 2}, {"neighbours_at_the_top_Å": "O 2.25, O 2.27, O 2.62", "next_site_eV": 0.89, "neighbours_there_Å": "O 2.33, O 2.37, O 2.44, O 2.57, O 2.68", "guest_moves_Å": 2.3, "film's_largest_move_Å": 2.4, "lesser_sites_passed": 1}, {"top_eV": 1.17, "neighbours_at_the_top_Å": "O 2.32, O 2.42, O 2.47, O 2.48", "next_site_eV": 0.96, "neighbours_there_Å": "O 2.33, O 2.38, O 2.44, O 2.68", "guest_moves_Å": 2.2, "film's_largest_move_Å": 2.2}], "film's_bonds_changed_at_the_end": {"broken": {"W–O": 1}, "made": {"W–O": 2}}, "lasting_change_in_the_film_eV": -0.19}}}, "run_times": ["further relaxations at one charge, in r²SCAN at the searches' cutoff, in our DFT code, 2 runs (109 atoms): 132 to 135 s each on one H100.", "a stretch of the search for hops, in r²SCAN at the searches' cutoff, in our DFT code, 4 runs (109 atoms): 354 to 1,308 s each on one H100.", "single points in r²SCAN, with the search for lower states, in our DFT code, 8 runs (108 to 109 atoms): 133 to 959 s each on 8 vCPUs (AMD EPYC 9755).", "single points in r²SCAN, then r²SCAN+rVV10, then PBEsol, with the search for lower states, in our DFT code, 5 runs (109 atoms): 225 to 367 s each on 8 vCPUs (AMD EPYC 9755).", "single points in HSE06, then DD-PBE0, with the search for lower states, in our DFT code, 5 runs (109 atoms): 18 to 27 s each on one H100.", "relaxations of the film with the guest taken out, in r²SCAN at the searches' cutoff, in our DFT code, 3 runs (108 atoms): 432 to 948 s each on 4 vCPUs (AMD EPYC 9755).", "searches for saddles and their ends with a learned potential, and not DFT, 2 runs (109 atoms): 114 to 203 s each on one shared H100.", "saddles from proposed paths, in r²SCAN at the searches' cutoff, in our DFT code (109 atoms): 90 s on one H100.", "bands that could complete a lower chain, in r²SCAN at the searches' cutoff, in our DFT code (109 atoms): 16 s on one H100."]}